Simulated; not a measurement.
{"material": "amorphous Zr₆₀Al₂₃Ni₁₇", "family": "amorphous metals", "design": {"base": "Zr", "second": "Ni", "second_percent": 17, "third": "Al", "third_percent": 23, "fourth": null, "fourth_percent": 0}, "nominal_atomic_percent": {"Al": 23.0, "Ni": 17.0, "Zr": 60.0}, "method": "One cell of this glass, which learned potentials quenched from the melt and DFT then relaxed. One cell's values scatter about the glass's. So fast a quench leaves more disorder than a real glass has, and the composition may really crystallise or unmix. VASP then calculated the cells in r²SCAN at one k-point, without spin. A cell counts as relaxed if no force is over 0.15 eV/Å. For the moduli, our DFT code relaxed the atoms of this cell further, to a tolerance of 0.01 eV/Å, in r²SCAN at one k-point, at VASP's volume and with spin treated as in VASP. Atoms moved by up to 0.94 Å, so the moduli are of a slightly different structure from the other values'. Our DFT code then relaxed the atoms again under each of six strains, at ±1%. A cell gives no moduli if an atom then moves by over 0.15 Å. One k-point is coarse for a metal, so a finer mesh could move the moduli either way. The moduli are Voigt's averages, an upper bound. Neighbours are counted within the mean of their solid-angle shells, and their means are over the atoms. The mean bond length averages each kind of bond's median. The formation energy is from the elements' crystals and molecules, whose runs had their own cutoff and k-meshes, with no correction.", "check_against_measurements": {"summary": "Against measurements on amorphous metals, this method's mean error, and its root-mean-square error in a change, were: density 3% high and 9% (31 cases); Young's modulus 9% low and 17% (58 cases, and 2 with no value). Over amorphous materials of all sorts, they were 1% high and 2% for 50 bond lengths, and 1% high and 13% for 53 coordination numbers. No formation energy or thermal conductivity was compared. Magnetisations were compared almost only for alloys rich in Fe, Co and Ni. The spins start parallel, so a dilute alloy can keep a moment here and really be no ferromagnet, as Co₄₅Y₅₅ did, with 0.12 T. Moduli for which DFT relaxed the atoms under strain, as here, weren't compared with measurements. In those that were, a learned potential proposed how the atoms shift, which relaxes them less fully, and so gives stiffer values. So this record's method is probably further below measured moduli, on average, than that comparison shows.", "properties": {"density": {"bar": "missed, with an error in a change of 9%, against a bar of 5.5% and 80% for predicting no change", "least_change_taken_as_resolved": "10%"}, "Young's modulus": {"bar": "unchecked", "least_change_taken_as_resolved": "22%"}}}, "atoms_in_the_cell": {"Al": 24, "Ni": 17, "Zr": 61}, "density_g_per_cm3": 6.077, "youngs_modulus_gpa": 78.873, "mean_coordination": 11.961, "mean_bond_length_angstrom": 2.996, "formation_energy_ev_per_atom": -0.26, "bulk_modulus_gpa": 106.416, "shear_modulus_gpa": 28.651, "failures": [], "structure_from_the_learned_potential": {"cubic_cell_side_angstrom": 12.547, "positions_angstrom": {"Al": [[11.598, 10.467, 10.635], [1.502, 9.63, 8.953], [5.992, 3.822, 2.922], [4.416, 11.45, 5.241], [3.581, 0.79, 0.06], [6.687, 10.505, 2.574], [6.302, 8.508, 6.497], [4.658, 11.301, 11.408], [12.19, 5.477, 5.19], [2.443, 11.497, 7.056], [8.316, 1.186, 5.819], [6.791, 3.529, 5.437], [2.963, 3.485, 10.408], [9.792, 5.831, 0.972], [3.416, 9.049, 0.018], [11.753, 7.642, 1.295], [5.431, 4.321, 10.057], [7.574, 2.265, 11.212], [10.131, 11.496, 5.32], [7.202, 8.051, 4.007], [7.131, 11.618, 10.722], [12.473, 2.85, 5.105], [8.599, 6.504, 9.104], [9.743, 3.273, 9.862]], "Ni": [[1.879, 7.153, 1.294], [8.322, 11.105, 0.393], [3.157, 11.785, 9.36], [11.586, 11.881, 3.214], [7.792, 5.165, 3.795], [3.129, 6.167, 6.787], [4.544, 3.227, 4.738], [9.379, 1.036, 0.584], [4.993, 9.279, 4.596], [1.363, 2.787, 3.148], [8.271, 2.347, 3.64], [9.173, 10.307, 10.78], [8.897, 9.884, 3.812], [2.132, 1.129, 10.677], [10.508, 1.282, 4.746], [11.205, 7.49, 5.942], [6.71, 7.252, 10.698]], "Zr": [[9.238, 8.924, 6.223], [7.996, 6.145, 6.324], [4.361, 3.901, 7.418], [6.108, 0.887, 3.801], [4.994, 1.329, 9.99], [12.233, 0.533, 12.309], [10.858, 8.364, 8.78], [4.336, 6.439, 11.837], [1.542, 2.758, 0.491], [1.255, 9.695, 1.66], [7.556, 3.717, 8.181], [2.575, 6.174, 9.344], [3.362, 5.164, 2.181], [4.153, 8.894, 9.868], [11.471, 9.325, 3.771], [5.122, 6.142, 4.899], [11.309, 1.973, 2.483], [6.744, 6.244, 1.511], [5.611, 6.551, 8.408], [5.383, 11.066, 8.198], [8.866, 8.66, 1.655], [1.606, 7.381, 4.06], [9.904, 0.381, 10.793], [0.822, 4.081, 7.63], [7.898, 5.133, 11.454], [3.789, 2.072, 2.505], [4.498, 8.154, 2.435], [3.459, 8.707, 6.663], [2.342, 4.526, 5.004], [9.615, 8.0, 11.492], [9.911, 6.676, 3.778], [0.248, 12.355, 8.969], [0.075, 2.852, 10.151], [5.194, 3.426, 0.146], [0.82, 8.185, 11.325], [8.924, 12.381, 2.858], [1.931, 10.4, 4.393], [1.314, 0.101, 2.292], [7.188, 11.048, 5.548], [1.827, 11.165, 11.545], [10.994, 3.44, 12.429], [10.756, 1.822, 7.548], [5.335, 1.15, 6.791], [2.714, 1.26, 5.014], [6.495, 0.427, 0.684], [0.163, 0.111, 5.683], [0.051, 4.974, 2.449], [12.332, 9.935, 6.666], [1.188, 5.362, 12.069], [10.903, 10.631, 0.85], [8.322, 3.319, 1.372], [10.603, 5.182, 7.62], [9.714, 3.781, 5.117], [11.45, 5.832, 10.261], [2.387, 1.598, 8.105], [7.756, 0.73, 8.576], [6.384, 9.191, 12.344], [4.002, 11.235, 2.088], [9.801, 11.292, 8.151], [7.568, 9.149, 9.067], [0.756, 7.158, 7.333]]}}, "structure_relaxed_by_dft": {"cubic_cell_side_angstrom": 12.536, "positions_angstrom": {"Al": [[11.656, 10.676, 10.374], [1.456, 9.939, 8.954], [6.09, 3.817, 2.972], [4.386, 11.57, 5.136], [3.629, 0.815, 0.091], [6.698, 10.365, 2.484], [6.228, 8.512, 6.494], [4.528, 11.192, 11.378], [12.33, 5.573, 5.38], [2.436, 11.618, 7.01], [8.348, 1.204, 5.829], [6.863, 3.58, 5.437], [3.143, 3.381, 10.715], [9.582, 5.258, 1.847], [3.297, 9.0, 12.531], [11.578, 7.397, 0.92], [5.618, 4.262, 10.083], [7.544, 2.254, 11.01], [10.128, 11.455, 5.014], [7.17, 8.059, 4.059], [6.986, 11.347, 10.669], [12.46, 2.931, 5.102], [8.538, 6.268, 9.246], [9.823, 3.631, 9.949]], "Ni": [[1.779, 7.172, 1.419], [8.185, 10.676, 0.213], [3.081, 11.854, 9.366], [11.498, 11.905, 2.975], [7.844, 5.387, 3.779], [3.087, 6.219, 6.828], [4.604, 3.182, 4.762], [9.274, 0.601, 0.202], [4.942, 9.337, 4.62], [1.323, 2.871, 3.177], [8.35, 2.412, 3.666], [9.26, 10.596, 10.547], [8.929, 9.841, 3.683], [2.117, 1.181, 10.764], [10.481, 1.285, 4.756], [11.304, 7.596, 6.172], [6.693, 7.032, 10.785]], "Zr": [[9.216, 9.065, 6.178], [7.933, 6.207, 6.419], [4.576, 3.946, 7.327], [6.235, 0.92, 3.649], [5.087, 1.234, 9.979], [11.929, 0.549, 12.463], [10.689, 8.362, 8.847], [4.305, 6.371, 11.906], [1.515, 2.752, 0.603], [1.103, 9.651, 1.547], [7.716, 3.453, 8.164], [2.798, 5.809, 9.315], [3.478, 5.207, 2.219], [3.984, 8.731, 9.836], [11.576, 9.294, 3.56], [5.126, 6.156, 4.873], [11.247, 2.158, 2.537], [6.533, 6.224, 1.585], [5.644, 6.577, 8.469], [5.209, 10.917, 8.17], [8.821, 8.317, 1.71], [1.648, 7.467, 4.326], [9.976, 0.702, 10.305], [0.838, 4.016, 7.612], [8.002, 5.061, 11.774], [3.761, 2.073, 2.592], [4.355, 8.171, 2.499], [3.35, 8.763, 6.657], [2.423, 4.521, 5.035], [9.225, 8.074, 11.446], [10.026, 6.847, 4.127], [0.28, 0.207, 8.838], [0.162, 2.922, 10.275], [5.293, 3.309, 0.226], [0.794, 8.273, 11.192], [8.924, 12.346, 2.609], [1.894, 10.499, 4.352], [1.24, 0.141, 2.314], [7.138, 11.06, 5.442], [1.721, 11.287, 11.575], [11.054, 3.677, 12.51], [10.713, 2.108, 7.549], [5.508, 1.179, 6.75], [2.669, 1.396, 5.17], [6.498, 0.223, 0.517], [0.05, 0.106, 5.615], [0.14, 5.188, 2.595], [12.444, 9.795, 6.535], [1.286, 5.462, 12.109], [10.756, 10.367, 0.587], [8.26, 2.779, 1.25], [10.581, 5.335, 7.581], [9.732, 3.924, 5.054], [11.534, 5.943, 10.317], [2.661, 1.733, 8.236], [7.649, 0.163, 8.391], [6.199, 9.022, 12.378], [3.944, 11.147, 2.012], [10.161, 11.52, 7.802], [7.667, 9.13, 8.953], [0.77, 7.16, 7.827]]}}, "run_times": ["tight r²SCAN relaxation in our DFT code, 6 runs (98 to 102 atoms): 57 to 111 s each on 16 vCPUs (AMD EPYC, Intel Xeon).", "r²SCAN relaxations in our DFT code at a strain of each sign, 29 runs (98 to 102 atoms): 62 to 284 s each on 16 vCPUs (AMD EPYC, Intel Xeon)."]}